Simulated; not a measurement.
{"formula": "V2MnFe", "space_group": "Fm-3m", "property": "magnetocrystalline anisotropy and orbital moments", "method": {"name": "r²SCAN with spin–orbit coupling, by second variation with a local stand-in for r²SCAN's exchange–correlation kernel in the spins' response", "program": "dft", "known_error": "We haven't tested its orbital moments against measurements."}, "notes": ["In the calculated order, spins are opposed in all of the Fe–V pairs at 2.58 Å and in all of the Mn–V pairs at 2.58 Å. The real crystal's pattern can be another.", "Orbital moments are means over a site's atoms, within atomic spheres, in second variation, and positive where parallel to the atom's spin.", "The finest k-mesh has 729 points, with 42 empty bands and a smearing of 0.1 eV.", "The remaining notes are on the crystal's structure and ground state.", "r²SCAN puts the magnetic metals Cr, Fe and Co too low in energy beside many of their compounds, so one that has been made can seem unstable, most of all where that element is among its competing phases.", "r²SCAN can give a metal moments that are too large, or that the real one lacks, and can choose the wrong order.", "r²SCAN's large moments on V made several metals' volumes over 5% too large in our tests."], "structure": {"cell": {"a": 5.961}, "sites": [["V", "8c", 0.25, 0.25, 0.25], ["Mn", "4a", 0, 0, 0], ["Fe", "4b", 0.5, 0.5, 0.5]], "relaxed_in": "r²SCAN", "starting_structure": "a calculated one from the Materials Project"}, "values": {"anisotropy_constant_MJ_per_m3": null, "spin_magnetisation_T": 0.22, "orbital_moments_μB": {"spins along a": {"V": -0.026, "Mn": 0.007, "Fe": 0.036}}}, "ground_state": {"method": "r²SCAN", "program": "dft", "energy_above_hull_meV_per_atom": 15, "magnetic_order": "ferrimagnetic"}, "notes_on_the_results": {"notes": ["Spin–orbit coupling is added to the collinear state by second variation. In r²SCAN the spin moments within atomic spheres are V −1.86, Mn 2.88, Fe 2.69 μB.", "The crystal and its order are cubic, so to second order in the coupling no direction is favoured. The fourth-order constant that is left isn't calculated. In a metal it is usually some hundredths of a MJ/m³, but can be much more where an atom has a large orbital moment."]}, "run_times": {"this_property": ["r²SCAN single point with force-theorem magnetic anisotropy (4 atoms, 9×9×9 k-mesh, spin-polarised): 14 s on 4 vCPUs (Intel Xeon)."]}}